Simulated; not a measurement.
{"formula": "Bi4Ti3O12", "space_group": "Aea2", "property": "band gap under pressure", "method": {"name": "r²SCAN, from cells of slightly less and more volume with the shape and atoms relaxed, at 0 K", "program": "dft", "known_error": "In our tests of r²SCAN on nine mostly stiff crystals without moments, the gap's dE/d ln V was on average 1.0 eV from the measured one and its dE/dP 7 meV per GPa, though a soft crystal's error per GPa can be many times that."}, "notes": ["The slopes leave out spin–orbit coupling, which can change them.", "The remaining notes are on the crystal's structure and ground state.", "With spin–orbit coupling a gap in r²SCAN is usually too narrow, so it needn't be nearer the real one than the gap without."], "caution": "Some of these results are doubtful; see the notes after them.", "values": {"gap_slope_with_pressure_meV_per_GPa": null, "gap_slope_with_log_volume_eV": null, "least_direct_gap_slope_with_log_volume_eV": 0.41, "hydrostatic_bulk_modulus_GPa": 82.7}, "structure": {"cell": {"a": 5.425, "b": 33.003, "c": 5.478}, "sites": [["Bi", "8b", 0.0006, 0.0662, 0], ["Bi", "8b", 0.023, 0.2114, 0.0219], ["Ti", "4a", 0, 0, 0.4551], ["Ti", "8b", 0.002, 0.3723, 0.9498], ["O", "8b", 0.0578, 0.1801, 0.4408], ["O", "8b", 0.0701, 0.4416, 0.9042], ["O", "8b", 0.2059, 0.3766, 0.6389], ["O", "8b", 0.2272, 0.11, 0.7009], ["O", "8b", 0.2387, 0.2501, 0.7443], ["O", "8b", 0.2454, 0.0092, 0.1687]], "relaxed_in": "r²SCAN", "starting_structure": "a calculated one from the Materials Project"}, "ground_state": {"method": "r²SCAN", "program": "dft", "energy_above_hull_meV_per_atom": 0, "band_gap_eV": 2.91, "band_gap_with_spin_orbit_eV": 2.72, "magnetic_order": "none"}, "notes_on_the_results": {"notes": ["With 2% less and more volume (steps of 0.02 in ln V), and the shape and atoms relaxed, the pressure changes by +1.76 and −1.54 GPa, which is a bulk modulus of 82.7 GPa. Each 1% of volume changes a by 0.22%, b by 0.40% and c by 0.38%.", "The r²SCAN gap changes by −26 meV when squeezed and by +8 meV when stretched. Those make no single slope, as the top of the valence bands moves to another k-point when squeezed. The squeezed side alone gives a dE/d ln V of 1.31 eV and the stretched side 0.42, and neither counts as a result.", "The least direct gap changes by −6 meV when squeezed and by +10 meV when stretched, so its dE/d ln V is 0.41 eV and its dE/dP is −4.9 meV per GPa.", "Its elastic constants didn't settle whether the structure is mechanically stable, and these results are for it with its symmetry kept.", "A slope of under 1 eV in the volume is within the method's error, so even its sign is unsure.", "The remaining notes are on the crystal's structure and ground state.", "The ground state's band edges weren't searched for again with spin–orbit coupling, so its gap with that may be too wide.", "Without spin–orbit coupling, a wide gap in r²SCAN of an oxide of Bi is typically within about 10% of the measured edge of absorption."]}, "run_times": {"this_property": ["r²SCAN relaxation in a fixed cell, 8 runs (38 atoms, 96 k-points): from 95 s (5 steps) to 8.2 min (8 steps) on 16 vCPUs, summing to 24 min.", "r²SCAN single point with band energies, 3 runs (38 atoms, bands at 38 k-points): from 33 s (32 k-points) to 38 s (36 k-points) on 16 vCPUs (AMD EPYC), summing to 1.8 min.", "Together these used 6.9 vCPU-hours."]}}